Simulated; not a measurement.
{"formula": "Ga3AlP4", "space_group": "P-43m", "property": "band gap under pressure", "method": {"name": "r²SCAN, from cells of slightly less and more volume with the shape and atoms relaxed, at 0 K", "program": "dft", "known_error": "In our tests of r²SCAN on nine mostly stiff crystals without moments, the gap's dE/d ln V was on average 1.0 eV from the measured one and its dE/dP 7 meV per GPa, though a soft crystal's error per GPa can be many times that."}, "notes": ["The remaining notes are on the crystal's structure and ground state.", "The gap in r²SCAN is typically 20 to 30% too narrow, by our tests."], "values": {"gap_slope_with_pressure_meV_per_GPa": -16.3, "gap_slope_with_log_volume_eV": 1.44, "least_direct_gap_slope_with_log_volume_eV": 1.86, "hydrostatic_bulk_modulus_GPa": 88.3}, "structure": {"cell": {"a": 5.46}, "sites": [["Ga", "3c", 0, 0.5, 0.5], ["Al", "1a", 0, 0, 0], ["P", "4e", 0.25, 0.25, 0.25]], "relaxed_in": "r²SCAN", "starting_structure": "an ordered model of a disordered alloy, made by putting other elements into a structure from the Materials Project or the Crystallography Open Database and relaxing it with the learned potential PET-OMat"}, "ground_state": {"method": "r²SCAN", "program": "dft", "energy_above_hull_meV_per_atom": 3, "band_gap_eV": 1.88, "magnetic_order": "none"}, "notes_on_the_results": {"notes": ["With 2% less and more volume (steps of 0.02 in ln V), and the shape and atoms relaxed, the pressure changes by +1.84 and −1.69 GPa, which is a bulk modulus of 88.3 GPa.", "The r²SCAN gap changes by −30 meV when squeezed and by +27 meV when stretched, so dE/d ln V is 1.44 eV and dE/dP is −16.3 meV per GPa.", "The least direct gap changes by −38 meV when squeezed and by +36 meV when stretched, so its dE/d ln V is 1.86 eV and its dE/dP is −21.1 meV per GPa."]}, "run_times": {"this_property": ["r²SCAN relaxation in a fixed cell, 3 runs (8 atoms, 256 k-points): from 7 s to 10 s (both of those: 2 steps) on 4 vCPUs (AMD EPYC), summing to 26 s.", "r²SCAN single point with band energies, 3 runs (8 atoms, 54 k-points, bands at 19 k-points): 6 s each on 4 vCPUs (AMD EPYC), summing to 18 s.", "Together these used 2.9 vCPU-minutes."]}}